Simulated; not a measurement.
{"formula": "Ca2RhAu", "space_group": "P4/mmm", "property": "Bader charges", "method": {"name": "r²SCAN, with Bader's analysis of the density", "program": "our DFT code", "known_error": "In our tests on over 100 crystals, our DFT code's and VASP's mean charges of an element differed by 0.01 e in the median, and by about 0.3 e at most, in perchlorates, where our DFT code's match a calculation with all the electrons."}, "notes": ["A Bader charge is not an oxidation state: in a salt it's usually smaller, and in an alloy it also counts how the atoms share the space.", "Our own script averages the atoms' charges, and gives any maximum of the density on a bond between two like atoms of a non-metal or metalloid to those atoms.", "Electrons between the atoms, as in an electride, count as an atom's unless the density has a maximum there.", "The values leave out spin–orbit coupling."], "values": {"mean_charges_e": {"Ca": 1.32, "Rh": -1.48, "Au": -1.16}, "mean_basin_volumes_Å3": {"Ca": 13.2, "Rh": 28.7, "Au": 31.1}}, "structure": {"cell": {"a": 3.445, "c": 7.257}, "sites": [["Ca", "2g", 0, 0, 0.2315], ["Rh", "1c", 0.5, 0.5, 0], ["Au", "1d", 0.5, 0.5, 0.5]], "relaxed_in": "r²SCAN", "starting_structure": "a calculated one from the Alexandria database"}, "ground_state": {"method": "r²SCAN", "program": "our DFT code", "energy_above_hull_meV_per_atom": 49, "magnetic_order": "none"}, "notes_on_the_results": {"notes": ["The remaining notes are on the crystal's structure and ground state.", "Spin–orbit coupling takes the ground state's density of states at the Fermi level from 0.26 to 0.32 per eV per atom."]}, "run_times": {"this_property": ["Our DFT code, r²SCAN single point with Bader charges (4 atoms, 2,352 k-points): 22 s on 4 vCPUs (Intel Xeon)."]}}